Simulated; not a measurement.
{"material": "amorphous W₇₁Al₂₉", "family": "amorphous metals", "design": {"base": "W", "second": "Al", "second_percent": 29, "third": null, "third_percent": 0, "fourth": null, "fourth_percent": 0}, "nominal_atomic_percent": {"Al": 29.0, "W": 71.0}, "method": "One cell of this glass, which learned potentials quenched from the melt and DFT then relaxed. One cell's values scatter about the glass's. So fast a quench leaves more disorder than a real glass has, and the composition may really crystallise or unmix. VASP then calculated the cells in r²SCAN at one k-point, without spin. A cell counts as relaxed if no force is over 0.15 eV/Å. For the moduli, our DFT code relaxed the atoms of this cell further, to a tolerance of 0.01 eV/Å, in r²SCAN at one k-point, at VASP's volume and with spin treated as in VASP. No atom moved by more than 0.02 Å. Our DFT code then relaxed the atoms again under each of six strains, at ±1%. A cell gives no moduli if an atom then moves by over 0.15 Å. One k-point is coarse for a metal, so a finer mesh could move the moduli either way. The moduli are Voigt's averages, an upper bound. Neighbours are counted within the mean of their solid-angle shells, and their means are over the atoms. The mean bond length averages each kind of bond's median. The formation energy is from the elements' crystals and molecules, whose runs had their own cutoff and k-meshes, with no correction.", "check_against_measurements": {"summary": "Against measurements on amorphous metals, this method's mean error, and its root-mean-square error in a change, were: density 3% high and 9% (31 cases); Young's modulus 9% low and 17% (58 cases, and 2 with no value). Over amorphous materials of all sorts, they were 1% high and 2% for 50 bond lengths, and 1% high and 13% for 53 coordination numbers. No formation energy or thermal conductivity was compared. Magnetisations were compared almost only for alloys rich in Fe, Co and Ni. The spins start parallel, so a dilute alloy can keep a moment here and really be no ferromagnet, as Co₄₅Y₅₅ did, with 0.12 T. Moduli for which DFT relaxed the atoms under strain, as here, weren't compared with measurements. In those that were, a learned potential proposed how the atoms shift, which relaxes them less fully, and so gives stiffer values. So this record's method is probably further below measured moduli, on average, than that comparison shows.", "properties": {"density": {"bar": "missed, with an error in a change of 9%, against a bar of 5.5% and 80% for predicting no change", "least_change_taken_as_resolved": "10%"}, "Young's modulus": {"bar": "unchecked", "least_change_taken_as_resolved": "22%"}}}, "atoms_in_the_cell": {"Al": 28, "W": 69}, "density_g_per_cm3": 14.332, "youngs_modulus_gpa": 174.783, "mean_coordination": 12.33, "mean_bond_length_angstrom": 2.836, "formation_energy_ev_per_atom": 0.27, "bulk_modulus_gpa": 214.304, "shear_modulus_gpa": 64.067, "failures": [], "structure_from_the_learned_potential": {"cubic_cell_side_angstrom": 11.601, "positions_angstrom": {"Al": [[6.753, 4.992, 2.081], [3.269, 5.968, 3.198], [0.982, 6.851, 4.784], [3.339, 7.442, 11.171], [3.384, 9.663, 6.779], [11.064, 3.906, 8.609], [0.437, 4.169, 4.19], [2.828, 4.32, 7.656], [3.58, 1.801, 7.941], [1.655, 5.581, 1.185], [7.836, 9.784, 7.052], [1.285, 2.118, 9.25], [9.93, 10.007, 5.344], [5.902, 0.452, 6.035], [4.328, 8.484, 8.864], [11.349, 0.39, 5.881], [6.897, 9.819, 9.455], [1.09, 1.555, 4.036], [10.482, 2.313, 10.831], [0.669, 7.446, 11.341], [10.829, 7.801, 6.651], [5.896, 7.113, 0.817], [7.342, 5.042, 4.92], [11.209, 6.571, 8.994], [3.992, 2.292, 0.914], [0.3, 11.372, 10.046], [5.496, 3.37, 6.134], [8.923, 10.478, 2.129]], "W": [[0.995, 2.537, 6.707], [6.448, 2.38, 1.48], [3.66, 3.403, 10.117], [11.247, 4.872, 11.168], [2.001, 0.807, 1.672], [8.585, 0.522, 5.972], [1.577, 3.01, 0.061], [11.32, 2.968, 1.822], [4.699, 11.105, 8.548], [3.915, 8.543, 2.031], [4.963, 3.961, 3.594], [7.01, 11.386, 0.276], [10.596, 9.051, 10.129], [7.995, 2.958, 7.233], [10.097, 5.798, 4.709], [4.497, 11.359, 1.501], [5.806, 7.185, 3.747], [8.314, 7.092, 2.501], [4.946, 10.073, 4.311], [9.211, 3.872, 3.138], [0.033, 10.641, 3.22], [6.41, 9.349, 2.062], [2.844, 0.372, 10.585], [8.829, 4.205, 0.577], [10.499, 10.43, 7.908], [4.721, 9.75, 11.097], [5.704, 7.947, 6.613], [3.105, 0.508, 5.723], [5.892, 3.243, 8.757], [11.15, 0.208, 0.937], [1.794, 9.916, 0.553], [1.341, 8.142, 2.551], [8.702, 7.704, 8.57], [8.164, 7.436, 5.651], [4.434, 5.879, 8.903], [6.906, 0.222, 3.208], [2.378, 3.422, 2.595], [8.688, 4.745, 9.531], [10.301, 1.367, 8.233], [4.307, 5.798, 5.84], [5.305, 1.194, 10.468], [0.994, 9.513, 5.573], [9.816, 0.976, 3.709], [2.579, 10.58, 3.545], [1.733, 9.183, 9.232], [2.377, 7.105, 7.333], [1.557, 11.459, 7.804], [0.518, 5.214, 6.693], [4.136, 4.936, 0.645], [9.315, 11.362, 10.595], [4.391, 1.402, 3.611], [10.818, 6.029, 2.035], [7.844, 2.189, 10.355], [7.516, 9.615, 4.466], [3.289, 8.065, 4.736], [9.405, 6.734, 11.255], [10.41, 8.179, 3.71], [9.371, 5.422, 7.118], [10.574, 8.818, 1.149], [6.362, 4.772, 10.879], [2.929, 3.385, 5.167], [6.676, 5.59, 7.641], [8.852, 1.563, 1.332], [7.297, 2.443, 4.332], [10.049, 3.004, 5.705], [7.522, 0.516, 8.428], [1.943, 5.49, 9.962], [7.99, 8.839, 0.02], [6.541, 7.209, 9.865]]}}, "structure_relaxed_by_dft": {"cubic_cell_side_angstrom": 11.591, "positions_angstrom": {"Al": [[6.795, 4.991, 2.103], [3.238, 5.911, 3.273], [0.963, 6.785, 4.787], [3.367, 7.432, 11.182], [3.403, 9.709, 6.733], [10.862, 3.806, 8.513], [0.453, 4.158, 4.192], [2.85, 4.399, 7.565], [3.532, 1.889, 7.964], [1.634, 5.572, 1.205], [7.963, 9.743, 7.035], [1.23, 2.199, 9.252], [9.962, 10.036, 5.321], [5.965, 0.204, 5.989], [4.316, 8.561, 8.856], [11.462, 0.353, 5.842], [6.807, 9.794, 9.373], [1.117, 1.555, 4.0], [10.463, 2.302, 10.804], [0.698, 7.445, 11.329], [10.679, 7.772, 6.59], [5.898, 7.052, 0.809], [7.32, 4.883, 5.004], [11.184, 6.586, 8.948], [3.95, 2.269, 0.904], [0.34, 11.368, 10.207], [5.42, 3.006, 6.074], [8.916, 10.469, 2.112]], "W": [[1.038, 2.557, 6.681], [6.393, 2.385, 1.4], [3.647, 3.512, 10.142], [11.246, 4.87, 11.112], [1.986, 0.769, 1.636], [8.667, 0.536, 6.113], [1.558, 3.042, 0.058], [11.294, 3.059, 1.784], [4.647, 11.182, 8.505], [3.934, 8.522, 2.081], [5.03, 3.993, 3.618], [6.997, 11.375, 0.254], [10.598, 9.006, 10.115], [7.952, 2.947, 7.216], [10.017, 5.744, 4.661], [4.473, 11.333, 1.516], [5.824, 7.137, 3.74], [8.364, 7.227, 2.383], [4.972, 10.022, 4.214], [9.205, 3.771, 3.169], [0.028, 10.579, 3.173], [6.436, 9.291, 2.036], [2.899, 0.39, 10.553], [8.821, 4.218, 0.593], [10.627, 10.344, 7.904], [4.7, 9.801, 11.121], [5.723, 8.136, 6.626], [3.084, 0.557, 5.773], [5.807, 3.332, 8.689], [11.085, 0.433, 1.098], [1.822, 9.855, 0.586], [1.353, 8.126, 2.58], [8.653, 7.678, 8.561], [7.997, 7.372, 5.572], [4.401, 5.963, 8.83], [6.877, 0.226, 3.105], [2.402, 3.409, 2.598], [8.598, 4.796, 9.532], [10.33, 1.249, 8.236], [4.638, 5.745, 5.853], [5.357, 1.317, 10.501], [1.002, 9.399, 5.627], [9.759, 0.909, 3.757], [2.551, 10.56, 3.656], [1.699, 9.152, 9.183], [2.336, 7.154, 7.294], [1.563, 11.483, 7.891], [0.434, 5.206, 6.71], [4.129, 4.897, 0.74], [9.358, 11.34, 10.636], [4.365, 1.428, 3.649], [10.789, 6.038, 2.038], [7.833, 2.22, 10.343], [7.551, 9.642, 4.413], [3.321, 8.011, 4.76], [9.462, 6.743, 11.24], [10.446, 8.17, 3.728], [9.339, 5.426, 7.069], [10.601, 8.842, 1.149], [6.321, 4.764, 10.861], [2.936, 3.467, 5.136], [6.673, 5.611, 7.658], [8.772, 1.591, 1.324], [7.298, 2.37, 4.336], [10.093, 2.95, 5.72], [7.395, 0.537, 8.432], [1.942, 5.518, 9.89], [7.993, 8.829, 11.56], [6.49, 7.239, 9.873]]}}, "run_times": ["tight r²SCAN relaxation in our DFT code, 5 runs (97 to 103 atoms): 17 to 34 s each on 16 vCPUs (AMD EPYC, Intel Xeon).", "r²SCAN relaxations in our DFT code at a strain of each sign, 24 runs (97 to 103 atoms): 31 to 79 s each on 16 vCPUs (AMD EPYC, Intel Xeon)."]}